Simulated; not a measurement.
{"formula": "Sr3(PO4)2", "space_group": "R-3m", "property": "the elastic constants, and the bulk, shear and Young's moduli", "method": {"name": "small strains, starting from the crystal as relaxed in revPBE+D3", "program": "our DFT code", "run_in": "revPBE+D3", "as_run": ["Our DFT code strained the relaxed crystal, in revPBE+D3."], "in_general": "The cell is strained slightly along each independent direction, its atoms are relaxed, and the elastic constants are read from the stresses, in the ground state's own method and magnetic order. The moduli are Hill's means for a dense polycrystal at 0 K. They say how a perfect crystal gives at first, and nothing of when it yields or breaks. Our DFT code, VASP or ABINIT gives the forces and stresses, and our own scripts fit the constants to them. Outside our DFT code they also relax the atoms, and they correct VASP's stress for its cutoff."}, "notes": ["Our DFT code strained the relaxed crystal, in revPBE+D3."], "structure": {"cell": {"a": 5.412, "c": 19.849}, "sites": [["Sr", "3a", 0, 0, 0], ["Sr", "6c", 0, 0, 0.2068], ["P", "6c", 0, 0, 0.4066], ["O", "6c", 0, 0, 0.3288], ["O", "18h", 0.1568, 0.8432, 0.5667]], "relaxed_in": "revPBE+D3", "starting_structure": "a measured one from the Crystallography Open Database"}, "values": {"bulk_modulus_in_GPa": 88, "shear_modulus_in_GPa": 46, "Young's_modulus_in_GPa": 116}, "notes_on_the_results": {"notes": ["Elastic constants in GPa (atoms relaxed under strains of about 1%, x along a and y in the plane of a and b): C₁₁ = 146, C₁₂ = 58.8, C₁₃ = 48.6, C₃₃ = 187, C₄₄ = 42.2, C₁₄ = −10.2.", "A polycrystal, by Hill's mean: bulk modulus 87.7 GPa, shear modulus 45.5 GPa, Young's modulus 116 GPa, Poisson's ratio 0.28."]}, "run_times": {"this_calculation": ["Our DFT code, revPBE+D3 relaxation in a fixed cell for the elastic constants, 4 runs (13 atoms, 128 k-points, 5 steps): 6 to 13 s each on 16 vCPUs, summing to 43 s.", "Our DFT code, revPBE+D3 relaxation in a fixed cell for the elastic constants (13 atoms, 128 k-points, 3 steps): 7 s on 4 vCPUs (AMD EPYC).", "Together these used 12 vCPU-minutes."]}}